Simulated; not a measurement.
{"formula": "BaTaF7", "space_group": "Pa-3", "property": "spin–orbit splittings at the band edges", "method": {"name": "r²SCAN with spin–orbit coupling", "program": "dft", "known_error": "In our tests on 11 semiconductors with no atom heavier than tellurium, r²SCAN's split-off energies were typically 5% under the measured ones (in Carrier and Wei, arXiv:cond-mat/0403409), while its gaps are usually too narrow, and its spin splittings have had only one test against measurement (Sakano et al., arXiv:1205.3005)."}, "notes": ["The bands, and so the gap, were made self-consistent with spin–orbit coupling, with no atom moved.", "The crystal has an inversion, which with time reversal keeps every level twofold, so no band's spins are split.", "Coordinates of k are in the reciprocal axes of the conventional cell.", "The remaining notes are on the crystal's structure and ground state.", "The gap of a halide in r²SCAN is typically 25 to 35% too narrow, by our tests."], "caution": "The crystal's structure or ground state is in some doubt; see the notes after the results.", "structure": {"cell": {"a": 9.908}, "sites": [["Ba", "4a", 0, 0, 0], ["Ba", "4b", 0.5, 0.5, 0.5], ["Ta", "8c", 0.2234, 0.2234, 0.2234], ["F", "8c", 0.3358, 0.3358, 0.3358], ["F", "24d", 0.0529, 0.1178, 0.2561], ["F", "24d", 0.1008, 0.1348, 0.7747]], "relaxed_in": "r²SCAN", "starting_structure": "a calculated one from the Materials Project"}, "values": {"r²SCAN_gap_without_the_coupling_eV": 6.54, "r²SCAN_gap_with_the_coupling_eV": 6.48, "valence_top_at": "near k = (0.17, 0.17, 0.17)", "conduction_bottom_at": "Γ", "valence_spin_splitting_meV": 0, "valence_spin_splitting_coefficient_α_eV_Å": 0, "conduction_spin_splitting_meV": 0, "conduction_spin_splitting_coefficient_α_eV_Å": 0}, "ground_state": {"method": "r²SCAN", "program": "dft", "energy_above_hull_meV_per_atom": 0, "magnetic_order": "none"}, "notes_on_the_results": {"notes": ["Without the coupling, neither edge is a threefold level that lies clear of the other bands, so no split-off energy is given.", "The remaining notes are on the crystal's structure and ground state.", "Learned potentials relaxed some other structures of this formula and put them higher, and DFT didn't calculate them, so one may still be lower."]}, "run_times": {"this_property": ["r²SCAN+SOC single point with band energies (72 atoms, 3×3×3 k-mesh, with a search for the band edges over many further k-points): 1.7 min on 16 vCPUs (AMD EPYC)."]}}